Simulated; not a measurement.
{"formula": "UO", "space_group": "R-3m", "property": "relaxed structure and ground state", "method": {"name": "BLYP", "program": "dft", "in_general": "The crystal is relaxed with density functional theory in a plane-wave PAW code, using BLYP, a GGA functional, with spin. DFT starts from a learned potential's guess (PET-MAD or PET-OMat) where that lies near the starting structure, and from the starting structure too where the guess goes far. A few collinear magnetic orders are tried wherever a moment survives, and the relaxation keeps the starting symmetry unless such an order lowers it. All this is at 0 K, for perfectly ordered crystals, without zero-point energy, spin–orbit coupling, a Hubbard U or long-range dispersion forces.", "caveats": ["The moments on uranium are the spins alone, without the orbital moment, which opposes the spin and is usually as large or larger. The real moments on uranium, and their order, may be quite different, and in many such metals they vanish.", "Spin–orbit coupling, which is left out, splits the 5f bands of uranium, and DFT can miss strong correlation in them, so the real states at the Fermi level may be quite different.", "The ground state's runs didn't search the filling of the open d or f shell, so a state of lower energy, perhaps with a gap, may have been missed.", "Rock-salt UO is known only with some C or N in place of O. This is the ideal pure compound."]}, "notes": ["The moments on uranium are the spins alone, without the orbital moment, which opposes the spin and is usually as large or larger. The real moments on uranium, and their order, may be quite different, and in many such metals they vanish.", "Uranium has no stable isotope, so this crystal is radioactive."], "caution": "Some of these results are doubtful; see the notes after them.", "values": {"volume_Å3_per_atom": 15.26, "density_g_per_cm3": 13.82, "formation_energy_eV_per_atom": -2.399, "band_gap_eV": 0.0, "magnetic_order": "ferromagnetic", "net_spin_moment_μB_per_formula_unit": 2.1, "largest_atomic_spin_moment_μB": 1.68}, "structure": {"cell": {"a": 3.404, "c": 9.122}, "sites": [["U", "3a", 0, 0, 0], ["O", "3b", 0, 0, 0.5]], "relaxed_in": "BLYP", "starting_structure": "a calculated one from the Materials Project", "before_relaxation": {"left_out_as_compressed": true, "compared_with": "the relaxed cell, which is over 3% larger"}}, "notes_on_the_results": {"notes": ["Relaxed UO: space group R-3m, 2 atoms in the primitive cell, 15.26 Å³ per atom, 13.82 g/cm³", "The crystal began in space group Fm-3m with 2 atoms in the primitive cell, and lost some of that symmetry.", "Neighbours: U has 6 O at 2.48 Å [UO₆ octahedron, angles 86 to 94°]. O has 6 U at 2.48 Å. The shortest U–U distance is 3.40 Å.", "Formation energy: −2.399 eV per atom, from α-U (space group Cmcm) and O₂ molecules.", "Magnetism: ferromagnetic, with a net moment of 2.10 μB per formula unit (μ₀M = 0.800 T). The pairs that O bridges at over 140° are U–O–U at 4.97 Å (180°). The moments within atomic spheres, whose radii are about 0.4 of each atom's shortest bond and so grow with it, are U 1.68 μB.", "This is the lowest state found from 15 collinear starts. On the structure to which parallel spins first relaxed, rougher runs with fewer k-points give the states these energies in meV per U, by the share of U–U pairs that are opposed: parallel, 0; 1/4 at 3.51 Å and half at 4.96 Å, +17.0; half at 3.51 Å and all at 4.96 Å, +20; 1/3 at 3.51 Å and 1/3 at 4.96 Å, +24. With each relaxed and with the full k-points, the best other state lies 6.5 meV per U higher. The list leaves out further states, from +64 up.", "Parallel spins gain 17.7 meV per U on leaving the crystal's symmetry, under which the electrons share a degenerate level's orbitals equally. That comes from filling some of those orbitals rather than others, together with the distortion, and mostly from the filling if the atoms hardly move.", "Spin–orbit coupling, which is left out here, splits an f shell's levels by itself, so the real crystal may have no such gain and no such distortion.", "Band gap (BLYP): none, so it is a metal. The density of states at the Fermi level, averaged over about 0.1 eV, is 1.05 per eV per atom. Its spin polarisation is 51%, in favour of the majority spin. Spin–orbit coupling, which is left out, splits the 5f bands of uranium, and DFT can miss strong correlation in them, so the real states at the Fermi level may be quite different."]}, "run_times": {"this_calculation": ["The learned potential PET-OMat, first guess at the structure, which DFT may not use (2 atoms): 12 s on 4 vCPUs (AMD EPYC).", "BLYP single point, 22 runs: from 1 s (2 atoms, 8×8×8 k-mesh, light settings) to 26 s (2 atoms, 20×20×20 k-mesh, spin-polarised) on 4 vCPUs, summing to 1.9 min.", "BLYP single point (8 atoms, 2,000 k-points, spin-polarised): 44 s on 16 vCPUs (Intel Xeon).", "BLYP relaxation, 6 runs (spin-polarised): from 19 s (4 atoms, 722 k-points, 2 steps) to 52 s (4 atoms, 784 k-points, 8 steps) on 4 vCPUs (Intel Xeon), summing to 2.8 min.", "BLYP relaxation, 4 runs (spin-polarised): from 15 s (8 atoms, 361 k-points, 3 steps) to 2.6 min (4 atoms, 4,000 k-points, 6 steps) on 16 vCPUs (Intel Xeon), summing to 5.2 min.", "BLYP single point with band energies (2 atoms, 20×20×20 k-mesh, bands at 686 k-points, spin-polarised): 29 s on 4 vCPUs (Intel Xeon).", "Together these used 1.9 vCPU-hours."]}}